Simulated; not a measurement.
{"reaction": "[Bi(H₂O)₈]³⁺ + C₂H₆O₇P₂²⁻ ⇌ [Bi(C₂H₆O₇P₂)(H₂O)₆]⁺ + 2 H₂O", "what": "Binding of C₂H₆O₇P₂²⁻, to give Bi(III) with 1 × 1-hydroxyethane-1,1-diphosphonate, at a net charge of +1", "ligand": {"name": "1-hydroxyethane-1,1-diphosphonate", "as_a_neutral_molecule": "C₂H₈O₇P₂", "SMILES_without_its_movable_protons,_and_with_its_donors_numbered": "[O-:1]P([O-:2])(=[O:3])C(C)([O-:7])P([O-:4])([O-:5])=[O:6]"}, "about": "An equilibrium in water at 25 °C and infinite dilution, of the sort that decides what wet etches, cleans and polishes dissolve and keep in solution. A complex here has one central atom, and is given in its lowest form found, with whatever number of bound waters that has. Ions and ligands are crossed to fill series, so many of these species would really precipitate, polymerise or react further, or form too slowly to be seen, and none of that is considered.", "series": ["Binding of C₂H₆O₇P₂²⁻, to give M(III) with 1 × 1-hydroxyethane-1,1-diphosphonate, at a net charge of +1", "Binding of L, with a charge of −2, to give Bi(III) with 1 × L, at a net charge of +1", "Binding of C₂H₆O₇P₂²⁻, to give Bi(III) with n × 1-hydroxyethane-1,1-diphosphonate, at a net charge of +3 − 2n"], "method": {"solvent": "There are two models of the water, both inside a continuum. The fuller one gives each solute 12 explicit outer waters, beyond any that are bound to its centre. The other has no outer waters. The continuum has no hydrogen bonds, and hydrates small or highly charged ions too weakly, so without outer waters a reaction that neutralises charge is often too favourable by many powers of ten.", "structures": "The learned potential OrbMol-v2, with a cheap continuum and corrections from DFT, searched the number of bound waters, the donors, the protons' places, the shape and the conformation. The lowest forms were then relaxed in B3LYP-D4 by PySCF, in C-PCM water with SMD's radii, with def2-SVP on H to F, def2-TZVP on heavier atoms (less the main groups' f functions), and diffuse functions on N, chalcogens and halogens. They were ranked by their free energy in ωB97M-V, the main method, less 8 kJ/mol for each bound water, which is our estimate of its gain from outer waters. The lowest was given outer waters, as were any close second and any likely form with one or two more bound waters, which may last only among outer ones. The lowest of those was then taken, by that method and the potential's vibrations, or by DFT's own where those were in doubt. It's used in every method. The model with no outer waters uses the form from which that cluster was begun, which needn't be its own lowest. Except under its clusters, a species is described below as it is with no outer waters.", "outer_waters": "The learned potential searched about 250 arrangements of the outer waters on that form, and B3LYP-D4 relaxed the whole of the likeliest cluster in which the solute keeps its protons and ligands. Its vibrations are from one-sided differences of DFT's forces, less the potential's estimate of their anharmonic error. A solute X has the chemical potential of X(H₂O)₁₂, less that of (H₂O)₁₂ at a twelfth of the liquid's concentration. One minimum so stands for the liquid's many arrangements. Bound waters may come off as it relaxes, which leaves more than 12 outer ones, and those further ones are subtracted at water's own chemical potential. The solute's conformation isn't searched again among the waters, so it may keep an inner hydrogen bond that they would really open. A free ligand, or an ion with only water's ligands, usually has the mean of two or three independent searches. Any CCSD(T) value with outer waters is ωB97M-V's, plus what CCSD(T) changes in the reaction without them, in which each proton is for this counted as H₃O⁺ less H₂O. There is none if a species has another form among the waters.", "free_energies": "All methods share the terms for nuclear motion: a rigid rotor with B3LYP-D4's unscaled harmonic vibrations, from differences of its forces, with Grimme's free-rotor entropy for modes under about 100 cm⁻¹. Small imaginary wavenumbers, which waters' nearly free turns often give, count as real. The terms include the spin's multiplicity and the symmetry number, which for a complex and its clusters is that of its donors on the nearest ideal polyhedron, halved if it's chiral and its ligand isn't. A linear complex has the whole molecule's, if that is larger. Other forms, conformers and orbital degeneracy aren't counted. Solutes are at 1 mol/L, and water is the pure liquid.", "open_forms": "Where one of the free ligand's lowest forms was closed by a hydrogen bond from an acidic OH, its open conformers were searched too, and the lowest was also given outer waters, unless it lay far higher.", "energies": "Final energies are single points by PySCF, in the def2-TZVPD basis with density fitting, in SMD's continuum of water at 25 °C, with SMD18's radii for Br and I and at least 2 Å for each metal. Elements past Kr have def2's scalar-relativistic core potentials, and there is no other relativity, no spin–orbit coupling and no counterpoise correction. The second continuum is C-PCM, with 1.2 times the van der Waals radii (1.32 Å for H, and at least 2.4 Å for metals) and no surface tensions. The values in a vacuum are on the same structures. There most ions with two or more negative charges don't bind their last electrons, which only the basis holds in.", "water": "With outer waters, a water molecule's chemical potential is the step from (H₂O)₁₂ to (H₂O)₁₃, by the means of about 16 searches of each. Without them, it's that of one molecule in the continuum, at 55.34 mol/L.", "properties": "Charges, spins and Wiberg's bond orders are of ωB97M-V's orbitals in SMD, in intrinsic atomic orbitals that are built on the free atoms' Hartree–Fock orbitals. The frontier levels are that calculation's too, where the lowest empty one is often a diffuse state, and the dipole is about the centre of mass.", "tests": "Of 464 species that were searched again with twice the starts, 13 came out over 14 kJ/mol lower with outer waters, which is 2.5 powers of ten in a constant, and 13 as much higher. The largest fall was 25 kJ/mol. Of 925 searches of outer waters on ions that had several, 1 ended over 25 kJ/mol above their middle one, or the lower of two. Such a stray is left out, but wouldn't be noticed in a complex with a ligand, which nearly always has only one. In 189 reactions with no outer waters, ωB97M-V/def2-QZVPPD was 2.9 kJ/mol from the main method on average (4.2% of their free energies' mean size). In 189 reactions with no outer waters, ωB97M-V by Psi4 was 0.9 kJ/mol from the main method on average (1.3% of their free energies' mean size).", "runs": "The runs below include those on rival forms, whose warnings needn't apply to the forms that are used."}, "results": [{"model": "with 12 outer waters", "equation": "[Bi(H₂O)₈]³⁺ + C₂H₆O₇P₂²⁻ ⇌ [Bi(C₂H₆O₇P₂)(H₂O)₆]⁺ + 2 H₂O", "known_error": "Against 553 binding constants that were measured, or follow from measured constants, ωB97M-V's values with 12 outer waters were 2.5 powers of ten off on average (50% of their mean size), with a mean error of +1.8. The other methods' average misses were: PBE0-D3(BJ) 3.3, r²SCAN-D4 2.9, CCSD(T) 2.5 (on 131). Between like-charged cases that differ only in the ion or the ligand, the 2741 changes were off by 67% of their measured mean size, and 92% of the 1754 of a power of ten or more had the right sign. Within one oxidation state, the 2708 changes were off by 67% of their measured mean size, and 92% of the 1736 of a power of ten or more had the right sign. The check of ωB97M-V, whose marks were 2 powers of ten, 50% and 85%, was missed. For the 172 with a ligand that we class, like this one, as binding by two donors, the mean error was +2.3, with a standard deviation of 1.8. For the 22 with this case's charges, the mean error was +1.6, with a standard deviation of 1.7. For the 3 with this ion, the mean error was +3.4. For the 5 with this ligand, the mean error was +2.5, with a standard deviation of 1.8.", "scatter": "Independent searches of one solute's outer waters scatter by about 6 kJ/mol, which here is a standard deviation of about 1.4 in the value.", "log₁₀ K of binding": {"ωB97M-V": 9.9, "PBE0-D3(BJ)": 10.4, "r²SCAN-D4": 8.6}, "agreement": "The 3 methods agree in sign, and span 1.8, or 18% of ωB97M-V's value. They share the structures and the model of the water, whose errors aren't in that spread."}, {"model": "with no outer waters", "equation": "[Bi(H₂O)₈]³⁺ + C₂H₆O₇P₂²⁻ ⇌ [Bi(C₂H₆O₇P₂)(H₂O)₆]⁺ + 2 H₂O", "known_error": "Against 553 binding constants that were measured, or follow from measured constants, ωB97M-V's values with no outer waters were 9.3 powers of ten off on average (185% of their mean size), with a mean error of +9.3. The other methods' average misses were: PBE0-D3(BJ) 10.0, r²SCAN-D4 10.1, LC-ωPBE-D3(BJ) 10.4, CCSD(T) 9.1 (on 188). Between like-charged cases that differ only in the ion or the ligand, the 2741 changes were off by 121% of their measured mean size, and 93% of the 1754 of a power of ten or more had the right sign. Within one oxidation state, the 2708 changes were off by 120% of their measured mean size, and 93% of the 1736 of a power of ten or more had the right sign. The check of ωB97M-V, whose marks were 2 powers of ten, 50% and 85%, was missed. For the 172 with a ligand that we class, like this one, as binding by two donors, the mean error was +9.8, with a standard deviation of 4.6. For the 22 with this case's charges, the mean error was +14.4, with a standard deviation of 6.3. For the 3 with this ion, the mean error was +9.9. For the 5 with this ligand, the mean error was +17.5, with a standard deviation of 4.3.", "log₁₀ K of binding": {"ωB97M-V": 19.0, "PBE0-D3(BJ)": 19.8, "r²SCAN-D4": 18.6, "LC-ωPBE-D3(BJ)": 20.3}, "agreement": "The 4 methods agree in sign, and span 1.7, or 9% of ωB97M-V's value. They share the structures and the model of the water, whose errors aren't in that spread.", "in_another_continuum": {"ωB97M-V in C-PCM": 31.7}}], "free_energy's_parts_kJ_per_mol": {"ωB97M-V energy in a vacuum": -2246.5, "ωB97M-V SMD solvation": 2136.2, "B3LYP-D4 nuclear motion, with spin and symmetry": 1.8, "total with no outer waters": -108.5, "ωB97M-V change to the model with outer waters": 51.8, "total with 12 outer waters": -56.7}, "species": [{"species": "[Bi(H₂O)₈]³⁺", "spin": "singlet", "coordination_number": 8, "shape": "square antiprismatic", "bonds_to_the_centre": [{"donor": "H₂O", "B3LYP-D4_lengths_Å": [2.504, 2.509, 2.511, 2.514, 2.514, 2.516, 2.525, 2.53], "ωB97M-V_bond_orders": [0.24, 0.24, 0.23, 0.23, 0.23, 0.23, 0.23, 0.23]}], "ωB97M-V_charges_e": {"Bi": 1.86, "H₂O, on average": 0.14}, "most_positive_proton": {"on": "O", "ωB97M-V_charge_e": 0.435, "B3LYP-D4_bond_length_Å": 0.972}, "ωB97M-V_levels_eV": {"highest filled": -11.112, "lowest empty": 0.342}, "ωB97M-V_dipole_D": 4.78, "ωB97M-V_SMD_solvation_energy_kJ_per_mol": -1848.2, "B3LYP-D4_zero_point_energy_kJ_per_mol": 506.8, "B3LYP-D4_symmetric_stretch_of_the_bonds_to_the_centre_cm⁻¹": 307, "symmetry_number": 8, "searched": {"relaxations by the learned potential": 264, "constitutions ranked by DFT": 14, "forms that DFT began to relax": 6}, "other_forms": [{"form": "[Bi(H₂O)₉]³⁺", "spin": "singlet", "shape": "tricapped trigonal prismatic", "donors": {"H₂O": 9}, "free_energy_above_it_with_no_outer_waters_kJ_per_mol": {"ωB97M-V": 1.1, "PBE0-D3(BJ)": 6.5, "r²SCAN-D4": 0.2, "LC-ωPBE-D3(BJ)": 7.2}}, {"form": "[Bi(H₂O)₇]³⁺", "spin": "singlet", "shape": "capped trigonal prismatic", "donors": {"H₂O": 7}, "free_energy_above_it_with_no_outer_waters_kJ_per_mol": {"ωB97M-V": 16.7, "PBE0-D3(BJ)": 12.4, "r²SCAN-D4": 18.5, "LC-ωPBE-D3(BJ)": 12.3}}], "forms_compared_with_outer_waters": {"about": "Each is from its own search, and as DFT left it. Their free energies are by ωB97M-V and the learned potential's vibrations, and are unsure by about 10 kJ/mol. ", "forms": [{"form": "[Bi(H₂O)₈]³⁺", "spin": "singlet", "shape": "square antiprismatic", "donors": {"H₂O": 8}, "free_energy_kJ_per_mol": 0}, {"form": "[Bi(H₂O)₈]³⁺", "spin": "singlet", "shape": "dodecahedral", "donors": {"H₂O": 8}, "free_energy_kJ_per_mol": 7}]}, "its_clusters_with_outer_waters": [{"hydrogen_bonds_given_to_the_outer_waters": 15, "hydrogen_bonds_taken_from_them": 6, "ωB97M-V_charge_on_them_e": 0.73, "B3LYP-D4_bonds_to_the_centre_Å": {"H₂O": [2.469, 2.471, 2.498, 2.564, 2.564, 2.583, 2.588, 2.599]}, "ωB97M-V_chemical_potential_less_that_with_no_outer_waters_kJ_per_mol": -25.7}, {"hydrogen_bonds_given_to_the_outer_waters": 16, "hydrogen_bonds_taken_from_them": 6, "ωB97M-V_charge_on_them_e": 0.73, "B3LYP-D4_bonds_to_the_centre_Å": {"H₂O": [2.464, 2.497, 2.508, 2.54, 2.566, 2.571, 2.582, 2.61]}, "ωB97M-V_chemical_potential_less_that_with_no_outer_waters_kJ_per_mol": -30.3}]}, {"species": "C₂H₆O₇P₂²⁻", "spin": "singlet", "the_ligands'_movable_protons_are_on": {"phosphoryl O": 2, "alcohol O": 1}, "most_positive_proton": {"on": "O", "ωB97M-V_charge_e": 0.421, "B3LYP-D4_bond_length_Å": 0.972}, "ωB97M-V_most_negative_donor's_charge_e": -1.14, "ωB97M-V_levels_eV": {"highest filled": -9.209, "lowest empty": 0.97}, "ωB97M-V_dipole_D": 12.96, "ωB97M-V_SMD_solvation_energy_kJ_per_mol": -886.7, "B3LYP-D4_zero_point_energy_kJ_per_mol": 276.3, "symmetry_number": 1, "searched": {"relaxations by the learned potential": 528, "constitutions ranked by DFT": 3, "forms that DFT began to relax": 5}, "other_forms": [{"form": "C₂H₆O₇P₂²⁻", "spin": "singlet", "the_ligands'_movable_protons_are_on": {"phosphoryl O": 2, "alcohol O": 1}, "conformation": "closed by a hydrogen bond from an acidic OH to another of its oxygens", "free_energy_above_it_with_no_outer_waters_kJ_per_mol": {"ωB97M-V": -16.5, "PBE0-D3(BJ)": -21.4, "r²SCAN-D4": -20.1, "LC-ωPBE-D3(BJ)": -18.7}}], "forms_compared_with_outer_waters": {"about": "Each is from its own search, and as DFT left it. Their free energies are by ωB97M-V and the learned potential's vibrations, and are unsure by about 10 kJ/mol. ", "forms": [{"form": "C₂H₆O₇P₂²⁻", "spin": "singlet", "the_ligands'_movable_protons_are_on": {"phosphoryl O": 2, "alcohol O": 1}, "free_energy_kJ_per_mol": 0}, {"form": "C₂H₆O₇P₂²⁻", "spin": "singlet", "the_ligands'_movable_protons_are_on": {"phosphoryl O": 2, "alcohol O": 1}, "conformation": "closed by a hydrogen bond from an acidic OH to another of its oxygens", "free_energy_kJ_per_mol": 5}]}, "its_clusters_with_outer_waters": [{"hydrogen_bonds_given_to_the_outer_waters": 3, "hydrogen_bonds_taken_from_them": 12, "ωB97M-V_charge_on_them_e": -0.51, "ωB97M-V_chemical_potential_less_that_with_no_outer_waters_kJ_per_mol": -48.8}, {"hydrogen_bonds_given_to_the_outer_waters": 3, "hydrogen_bonds_taken_from_them": 10, "ωB97M-V_charge_on_them_e": -0.44, "ωB97M-V_chemical_potential_less_that_with_no_outer_waters_kJ_per_mol": -50.6}, {"hydrogen_bonds_given_to_the_outer_waters": 2, "hydrogen_bonds_taken_from_them": 11, "ωB97M-V_charge_on_them_e": -0.51, "ωB97M-V_chemical_potential_less_that_with_no_outer_waters_kJ_per_mol": -40.6}]}, {"species": "[Bi(C₂H₆O₇P₂)(H₂O)₆]⁺", "spin": "singlet", "coordination_number": 8, "shape": "dodecahedral", "bonds_to_the_centre": [{"donor": "phosphoryl O of C₂H₆O₇P₂", "B3LYP-D4_lengths_Å": [2.311, 2.328], "ωB97M-V_bond_orders": [0.36, 0.36]}, {"donor": "H₂O", "B3LYP-D4_lengths_Å": [2.507, 2.553, 2.599, 2.615, 2.616, 2.636], "ωB97M-V_bond_orders": [0.24, 0.22, 0.18, 0.18, 0.18, 0.17]}], "ωB97M-V_charges_e": {"Bi": 1.81, "C₂H₆O₇P₂": -1.38, "H₂O, on average": 0.1}, "the_ligands'_movable_protons_are_on": {"phosphoryl O": 2, "alcohol O": 1}, "most_positive_proton": {"on": "O", "ωB97M-V_charge_e": 0.437, "B3LYP-D4_bond_length_Å": 0.974}, "ωB97M-V_levels_eV": {"highest filled": -10.071, "lowest empty": 0.511}, "ωB97M-V_dipole_D": 28.95, "ωB97M-V_SMD_solvation_energy_kJ_per_mol": -537.1, "B3LYP-D4_zero_point_energy_kJ_per_mol": 663.3, "symmetry_number": 1.0, "searched": {"relaxations by the learned potential": 308, "constitutions ranked by DFT": 32, "forms that DFT began to relax": 9}, "other_forms": [{"form": "[Bi(C₂H₆O₇P₂)(H₂O)₅]⁺", "spin": "singlet", "shape": "pentagonal bipyramidal", "donors": {"phosphoryl O of C₂H₆O₇P₂": 2, "H₂O": 5}, "the_ligands'_movable_protons_are_on": {"phosphoryl O": 2, "alcohol O": 1}, "free_energy_above_it_with_no_outer_waters_kJ_per_mol": {"ωB97M-V": -8.6, "PBE0-D3(BJ)": -11.7, "r²SCAN-D4": -6.8, "LC-ωPBE-D3(BJ)": -12.4}}, {"form": "[Bi(C₂H₆O₇P₂)(H₂O)₄]⁺", "spin": "singlet", "shape": "octahedral", "donors": {"phosphoryl O of C₂H₆O₇P₂": 2, "H₂O": 4}, "the_ligands'_movable_protons_are_on": {"phosphoryl O": 2, "alcohol O": 1}, "free_energy_above_it_with_no_outer_waters_kJ_per_mol": {"ωB97M-V": -1.6, "PBE0-D3(BJ)": -8.6, "r²SCAN-D4": 0.0, "LC-ωPBE-D3(BJ)": -8.2}}], "B3LYP-D4_harmonic_wavenumbers_cm⁻¹": "53i 19 34 42 49 57 74 83 88 94 96 103 115 117 126 133 137 152 165 172 175 184 192 195 207 208 214 221 224 234 249 252 264 278 284 296 303 315 339 350 376 380 392 401 407 414 424 438 440 451 458 461 492 518 534 544 565 604 630 786 834 838 871 876 922 979 985 1009 1034 1079 1102 1134 1176 1212 1295 1386 1437 1445 1564 1564 1570 1586 1595 1618 3044 3130 3151 3356 3370 3739 3746 3746 3748 3749 3750 3751 3791 3791 3825 3827 3829 3831", "B3LYP-D4_atoms_Å": "Bi 0.000 0.000 0.000; O 2.296 -0.118 -0.232; P 3.388 0.063 -1.282; O 4.544 0.968 -0.627; O 4.033 -1.157 -1.833; C 2.709 1.134 -2.640; C 3.731 1.272 -3.769; O 2.448 2.410 -2.025; P 1.115 0.411 -3.251; O 0.043 0.730 -2.211; O 0.750 1.210 -4.590; O 1.292 -1.032 -3.598; H 4.699 1.605 -3.370; H 3.872 0.316 -4.290; H 3.376 2.016 -4.498; O -0.708 -2.014 1.547; O -2.267 -0.828 -1.009; O -1.929 1.477 0.967; O 0.778 2.379 0.136; O 0.422 -2.190 -1.241; O 0.796 0.384 2.444; H 4.222 1.741 -0.131; H 2.289 3.079 -2.712; H 0.451 2.126 -4.456; H -1.131 -1.710 2.367; H -1.377 -2.565 1.108; H -2.306 -0.537 -1.935; H -3.045 -0.430 -0.588; H -2.639 0.928 1.339; H -1.618 2.022 1.708; H 0.047 3.009 0.028; H 1.355 2.498 -0.661; H 0.746 -1.950 -2.146; H -0.426 -2.642 -1.382; H 1.422 1.126 2.465; H 1.298 -0.377 2.780", "forms_compared_with_outer_waters": {"about": "Each is from its own search, and as DFT left it. Their free energies are by ωB97M-V and the learned potential's vibrations, and are unsure by about 10 kJ/mol. ", "forms": [{"form": "[Bi(C₂H₆O₇P₂)(H₂O)₆]⁺", "spin": "singlet", "shape": "square antiprismatic", "donors": {"phosphoryl O of C₂H₆O₇P₂": 2, "H₂O": 6}, "the_ligands'_movable_protons_are_on": {"phosphoryl O": 2, "alcohol O": 1}, "free_energy_kJ_per_mol": 0}, {"form": "[Bi(C₂H₆O₇P₂)(H₂O)₅]⁺", "spin": "singlet", "shape": "pentagonal bipyramidal", "donors": {"phosphoryl O of C₂H₆O₇P₂": 2, "H₂O": 5}, "the_ligands'_movable_protons_are_on": {"phosphoryl O": 2, "alcohol O": 1}, "free_energy_kJ_per_mol": 12}]}, "its_clusters_with_outer_waters": [{"hydrogen_bonds_given_to_the_outer_waters": 12, "hydrogen_bonds_taken_from_them": 7, "ωB97M-V_charge_on_them_e": 0.46, "B3LYP-D4_bonds_to_the_centre_Å": {"phosphoryl O of C₂H₆O₇P₂": [2.318, 2.323], "H₂O": [2.493, 2.531, 2.587, 2.606, 2.638, 2.718]}, "ωB97M-V_chemical_potential_less_that_with_no_outer_waters_kJ_per_mol": -40.9}], "the_first_cluster's_B3LYP-D4_atoms_Å": "Bi 0.000 0.000 0.000; O 2.177 -0.714 -0.378; P 3.306 -0.746 -1.392; O 4.563 -0.024 -0.702; O 3.718 -2.099 -1.878; C 2.851 0.381 -2.808; C 3.795 0.169 -3.996; O 2.874 1.745 -2.357; P 1.095 0.084 -3.293; O 0.189 0.668 -2.211; O 0.882 0.939 -4.608; O 0.891 -1.383 -3.564; H 4.843 0.269 -3.679; H 3.661 -0.832 -4.428; H 3.591 0.920 -4.772; O -1.074 -1.667 1.661; O -2.351 -0.173 -0.811; O -1.182 2.089 1.016; O 1.529 2.149 -0.043; O -0.083 -2.244 -1.168; O 1.370 -0.048 2.347; H 4.301 0.509 0.109; H 3.811 2.051 -2.260; H 0.186 1.659 -4.536; H -0.327 -2.243 1.948; H -1.773 -2.251 1.259; H -2.518 0.262 -1.682; H -2.969 0.227 -0.156; H -2.137 1.861 1.083; H -0.870 2.112 1.953; H 0.994 2.957 -0.028; H 1.971 2.111 -0.933; H 0.290 -2.071 -2.069; H -0.971 -2.641 -1.341; H 2.256 0.324 2.150; H 1.493 -1.021 2.452; O -2.798 0.813 -3.321; H -2.231 1.534 -3.678; H -3.707 1.051 -3.557; O -3.691 0.955 1.291; H -4.563 1.350 1.436; H -3.400 0.558 2.156; O 1.353 -2.802 2.275; H 1.552 -3.436 2.979; H 1.705 -3.197 1.435; O -0.319 1.669 3.585; H 0.383 1.039 3.290; H 0.096 2.265 4.226; O 5.519 2.346 -1.987; H 5.680 3.018 -1.306; H 5.544 1.494 -1.509; O -1.051 2.727 -4.374; H -0.838 3.462 -3.776; H -1.330 3.145 -5.206; O -3.082 -3.139 0.634; H -3.902 -2.646 0.790; H -2.972 -3.153 -0.344; O 2.014 -3.809 -0.202; H 2.725 -3.340 -0.687; H 1.202 -3.373 -0.547; O -1.891 -1.706 -4.136; H -2.225 -0.811 -3.901; H -0.918 -1.639 -4.020; O 3.651 1.323 1.407; H 2.942 1.854 0.969; H 4.202 1.950 1.901; O -2.491 -0.128 3.465; H -1.973 -0.754 2.906; H -1.832 0.566 3.682; O -2.468 -3.306 -2.048; H -2.366 -4.220 -2.354; H -2.345 -2.734 -2.856"}], "run_times": ["a search by a learned potential (OrbMol-v2, with a cheap continuum), with single points by B3LYP-D4 in C-PCM water in PySCF, 2 runs (3 to 28 atoms): 18 to 416 s each on 8 vCPUs (AMD EPYC).", "relaxation of the likeliest forms by B3LYP-D4 in C-PCM water, in PySCF, 3 runs (17 to 28 atoms): 205 to 1,050 s each on 8 vCPUs (AMD EPYC).", "a search by a learned potential (OrbMol-v2, with a cheap continuum), with single points and forces by B3LYP-D4 in C-PCM water in PySCF (28 atoms): 463 s on 8 vCPUs (AMD EPYC).", "relaxation of the likeliest forms by B3LYP-D4 in C-PCM water, in PySCF (3 atoms): 17 s on 4 vCPUs (AMD EPYC).", "vibrations by B3LYP-D4 in C-PCM water, in PySCF (3 atoms): 5 s on 4 vCPUs (AMD EPYC).", "def2-TZVPD single points in PySCF, in four functionals in SMD water, and in ωB97M-V also in C-PCM and a vacuum, 10 runs (3 to 28 atoms): 11 to 861 s each on 4 vCPUs (AMD EPYC, Intel Xeon).", "vibrations by B3LYP-D4 in C-PCM water, in PySCF, 5 runs (17 to 28 atoms): 278 to 807 s each on 16 vCPUs (AMD EPYC, Intel Xeon).", "a search of outer waters by a learned potential (OrbMol-v2, with a cheap continuum), 12 runs (53 to 72 atoms): 618 to 1,915 s each on 32 vCPUs (AMD EPYC, Intel Xeon).", "relaxation with outer waters by B3LYP-D4 in C-PCM water, in PySCF, 10 runs (53 to 64 atoms): 677 to 1,436 s each on 16 vCPUs (AMD EPYC, Intel Xeon).", "def2-TZVPD single points in PySCF, in three functionals in SMD water, 10 runs (53 to 64 atoms): 619 to 1,068 s each on 32 vCPUs (AMD EPYC, Intel Xeon).", "vibrations with outer waters by B3LYP-D4 in C-PCM water, in PySCF, 18 runs (53 to 72 atoms): 1,868 to 4,370 s each on 32 vCPUs (AMD EPYC, Intel Xeon).", "a search by a learned potential (OrbMol-v2, with a cheap continuum), with single points by B3LYP-D4 in C-PCM water in PySCF (17 atoms): 123 s on 16 vCPUs (AMD EPYC).", "a search by a learned potential (OrbMol-v2, with a cheap continuum), with single points and forces by B3LYP-D4 in C-PCM water in PySCF, 2 runs (17 to 39 atoms): 117 to 1,182 s each on 16 vCPUs (Intel Xeon).", "relaxation of the likeliest forms by B3LYP-D4 in C-PCM water, in PySCF (36 atoms): 2,322 s on 16 vCPUs (AMD EPYC).", "def2-TZVPD single points in PySCF, in four functionals in SMD water, and in ωB97M-V also in C-PCM and a vacuum, 3 runs (30 to 33 atoms): 1,378 to 1,908 s each on 8 vCPUs (AMD EPYC, Intel Xeon).", "def2-TZVPD single points in PySCF, in four functionals in SMD water, and in ωB97M-V also in C-PCM and a vacuum (36 atoms): 1,070 s on 16 vCPUs (AMD EPYC).", "vibrations by B3LYP-D4 in C-PCM water, in PySCF, 4 runs (30 to 36 atoms): 1,113 to 1,256 s each on 32 vCPUs (AMD EPYC).", "relaxation with outer waters by B3LYP-D4 in C-PCM water, in PySCF, 2 runs (69 to 72 atoms): 1,133 to 2,191 s each on 32 vCPUs (AMD EPYC).", "def2-TZVPD single points in PySCF, in three functionals in SMD water, 2 runs (69 to 72 atoms): 1,326 to 1,408 s each on 60 vCPUs (Intel Xeon)."]}